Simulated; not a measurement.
{"material": "amorphous Al₀.₅Si₀.₅O₁.₀₇N₀.₄₆ on 4H-SiC", "family": "amorphous insulators on GaN and silicon carbide", "design": {"channel": "4H-SiC", "host": "Al", "guest": "Si", "share": 0.5, "nitrogen": 0.3}, "what": "one periodic stack of amorphous Al₀.₅Si₀.₅O₁.₀₇N₀.₄₆ and 4H-SiC(0001), with two interfaces", "formula": "Al24C120H24N26O57Si144", "method": "Quenched from the melt with the learned potential PET-MAD, and partly relaxed in r²SCAN with the channel's inner planes held. The barriers use this stack's line-up, HSE06 edges for the channel, and dielectric-dependent PBE0 edges for the vibrating glass. The channel is two mirrored halves, whose backs are capped with hydrogen and face each other across a gap.", "check_against_measurements": {"summary": "Barriers for holes were compared with 18 photoemission values from three groups, mostly of simple oxides on GaN. A change of insulator within one group's values was 0.63 eV off, against 1.03 eV for predicting no change, but among the metal oxides alone it was hardly better than predicting no change. Barriers for electrons failed the same check (1.6 eV off, no better than no change), and oxynitrides, the interface's own dipole and the other properties are unchecked.", "properties": {"barrier for holes": {"bar": "missed, with an error in a change of 0.63 eV, where 0.5 was allowed and predicting no change gives 1.03", "least_change_taken_as_resolved": "0.65 eV"}}, "failed": {"barrier for electrons": "an error in a change of 1.63 eV, against a bar of 0.50 and 1.60 for predicting no change"}}, "known_limit": "Against 12 measured cases on GaN and SiC, ten of this method's conduction edges were within about 0.8 eV, as often high as low. MgO's was about 3 eV too low, and that of an oxide of Al and Ti 1.5 eV too high. So a change in the barrier for electrons between insulators was no better than predicting none.", "caveats": ["By our own rule, a cell is partly crystallised if its cations' strongest Bragg peak is over half a perfect crystal's. Glassy ones have 0.15 to 0.4 of it, and some lie between.", "The hybrid's gaps of these glasses can miss those of real films by about 2 eV either way. Silica's is 9.9 eV against a measured 8.9 (Afanas'ev and Stesmans, 2000), and MgO's barriers on GaN are 2.3 eV for holes and 0.1 for electrons, against a measured 1.2 and 2.8 (Supardan and colleagues, 2019)."], "against_photoemission": "This very pair wasn't compared. In the check's Al₂O₃ on 4H-SiC, the insulator's conduction edge over the channel's valence edge is 0.82 eV below one group's measured value, and the barrier for holes is 0.71 eV above one group's measured value. In the check's Al₂Hf₂O₇ on 4H-SiC, the insulator's conduction edge over the channel's valence edge is 0.24 eV below one group's measured value, and the barrier for holes is 1.01 eV above one group's measured value. In the check's SiO₂ on 4H-SiC, the insulator's conduction edge over the channel's valence edge is 0.13 eV above one group's measured value, and the barrier for holes is 0.88 eV above one group's measured value. Nitrogen moves the valence edge, and this design may miss by another amount.", "quench_ps": 13.8, "partly_crystallised": false, "strongest_bragg_peak_of_the_cations": 0.247, "barriers_ev": {"electrons": 1.972, "holes": 1.304}, "r2scan_gap_at_one_k_point_ev": 2.013, "largest_force_left_ev_angstrom": 0.112, "structure_from_learned_potential": {"lattice_angstrom": [[9.228, 5.328, 0.0], [-9.228, 5.328, 0.0], [0.0, 0.0, 45.483]], "sites_fractional": [["Si", 0.0038, 0.5062, 0.5985], ["Si", 0.1695, 0.8387, 0.6016], ["Si", 0.0025, 0.0007, 0.6016], ["Si", 0.1655, 0.3307, 0.6007], ["Si", 0.3323, 0.6699, 0.6045], ["Si", 0.3312, 0.1641, 0.6035], ["Si", 0.5007, 0.5104, 0.6044], ["Si", 0.6717, 0.8429, 0.6032], ["Si", 0.5013, 0.0104, 0.6055], ["Si", 0.6777, 0.341, 0.6047], ["Si", 0.8359, 0.6701, 0.6017], ["Si", 0.8401, 0.1733, 0.6026], ["C", 0.171, 0.6729, 0.5885], ["C", 0.3342, 0.0031, 0.5881], ["C", 0.1682, 0.1668, 0.5877], ["C", 0.3328, 0.5023, 0.5891], ["C", 0.4999, 0.8379, 0.5904], ["C", 0.5031, 0.3379, 0.5932], ["C", 0.6686, 0.6712, 0.5896], ["C", 0.8385, 0.0062, 0.5888], ["C", 0.6728, 0.1732, 0.59], ["C", 0.8354, 0.5042, 0.5873], ["C", 0.0011, 0.8347, 0.588], ["C", 0.0026, 0.3376, 0.5879], ["Si", 0.1685, 0.6687, 0.5468], ["Si", 0.3336, 0.0004, 0.5472], ["Si", 0.167, 0.1662, 0.5467], ["Si", 0.3338, 0.5009, 0.5474], ["Si", 0.4995, 0.8342, 0.5483], ["Si", 0.5006, 0.334, 0.5485], ["Si", 0.6664, 0.6672, 0.5476], ["Si", 0.8338, 0.0009, 0.5472], ["Si", 0.6675, 0.1676, 0.548], ["Si", 0.8329, 0.5002, 0.5464], ["Si", 0.0001, 0.8335, 0.5467], ["Si", 0.9998, 0.3334, 0.5464], ["C", 0.1667, 0.5, 0.5334], ["C", 0.3333, 0.8333, 0.5334], ["C", 0.1667, 1.0, 0.5334], ["C", 0.3333, 0.3333, 0.5334], ["C", 0.5, 0.6667, 0.5334], ["C", 0.5, 0.1667, 0.5334], ["C", 0.6667, 0.5, 0.5334], ["C", 0.8333, 0.8333, 0.5334], ["C", 0.6667, 1.0, 0.5334], ["C", 0.8333, 0.3333, 0.5334], ["C", 0.0, 0.6667, 0.5334], ["C", 0.0, 0.1667, 0.5334], ["Si", 0.1667, 0.5, 0.4918], ["Si", 0.3333, 0.8333, 0.4918], ["Si", 0.1667, 1.0, 0.4918], ["Si", 0.3333, 0.3333, 0.4918], ["Si", 0.5, 0.6667, 0.4918], ["Si", 0.5, 0.1667, 0.4918], ["Si", 0.6667, 0.5, 0.4918], ["Si", 0.8333, 0.8333, 0.4918], ["Si", 0.6667, 1.0, 0.4918], ["Si", 0.8333, 0.3333, 0.4918], ["Si", 0.0, 0.6667, 0.4918], ["Si", 0.0, 0.1667, 0.4918], ["C", 0.1667, 0.6667, 0.4779], ["C", 0.3333, 0.0, 0.4779], ["C", 0.1667, 0.1667, 0.4779], ["C", 0.3333, 0.5, 0.4779], ["C", 0.5, 0.8333, 0.4779], ["C", 0.5, 0.3333, 0.4779], ["C", 0.6667, 0.6667, 0.4779], ["C", 0.8333, 0.0, 0.4779], ["C", 0.6667, 0.1667, 0.4779], ["C", 0.8333, 0.5, 0.4779], ["C", 0.0, 0.8333, 0.4779], ["C", 0.0, 0.3333, 0.4779], ["Si", 0.1667, 0.6667, 0.4364], ["Si", 0.3333, 0.0, 0.4364], ["Si", 0.1667, 0.1667, 0.4364], ["Si", 0.3333, 0.5, 0.4364], ["Si", 0.5, 0.8333, 0.4364], ["Si", 0.5, 0.3333, 0.4364], ["Si", 0.6667, 0.6667, 0.4364], ["Si", 0.8333, 0.0, 0.4364], ["Si", 0.6667, 0.1667, 0.4364], ["Si", 0.8333, 0.5, 0.4364], ["Si", 0.0, 0.8333, 0.4364], ["Si", 0.0, 0.3333, 0.4364], ["C", 1.0, 0.5, 0.4227], ["C", 0.1667, 0.8333, 0.4227], ["C", 0.0, 0.0, 0.4227], ["C", 0.1667, 0.3333, 0.4227], ["C", 0.3333, 0.6667, 0.4227], ["C", 0.3333, 0.1667, 0.4227], ["C", 0.5, 0.5, 0.4227], ["C", 0.6667, 0.8333, 0.4227], ["C", 0.5, 1.0, 0.4227], ["C", 0.6667, 0.3333, 0.4227], ["C", 0.8333, 0.6667, 0.4227], ["C", 0.8333, 0.1667, 0.4227], ["Si", 1.0, 0.5, 0.3811], ["Si", 0.1667, 0.8333, 0.3811], ["Si", 0.0, 0.0, 0.3811], ["Si", 0.1667, 0.3333, 0.3811], ["Si", 0.3333, 0.6667, 0.3811], ["Si", 0.3333, 0.1667, 0.3811], ["Si", 0.5, 0.5, 0.3811], ["Si", 0.6667, 0.8333, 0.3811], ["Si", 0.5, 1.0, 0.3811], ["Si", 0.6667, 0.3333, 0.3811], ["Si", 0.8333, 0.6667, 0.3811], ["Si", 0.8333, 0.1667, 0.3811], ["C", 0.1667, 0.6667, 0.3672], ["C", 0.3333, 0.0, 0.3672], ["C", 0.1667, 0.1667, 0.3672], ["C", 0.3333, 0.5, 0.3672], ["C", 0.5, 0.8333, 0.3672], ["C", 0.5, 0.3333, 0.3672], ["C", 0.6667, 0.6667, 0.3672], ["C", 0.8333, 0.0, 0.3672], ["C", 0.6667, 0.1667, 0.3672], ["C", 0.8333, 0.5, 0.3672], ["C", 0.0, 0.8333, 0.3672], ["C", 0.0, 0.3333, 0.3672], ["H", 0.1667, 0.6667, 0.3437], ["H", 0.3333, 0.0, 0.3437], ["H", 0.1667, 0.1667, 0.3437], ["H", 0.3333, 0.5, 0.3437], ["H", 0.5, 0.8333, 0.3437], ["H", 0.5, 0.3333, 0.3437], ["H", 0.6667, 0.6667, 0.3437], ["H", 0.8333, 0.0, 0.3437], ["H", 0.6667, 0.1667, 0.3437], ["H", 0.8333, 0.5, 0.3437], ["H", 0.0, 0.8333, 0.3437], ["H", 0.0, 0.3333, 0.3437], ["Si", 0.0017, 0.5015, 0.0026], ["Si", 0.1703, 0.841, 0.9995], ["Si", 0.0002, 0.0003, 0.9975], ["Si", 0.1691, 0.335, 0.9999], ["Si", 0.3335, 0.6681, 0.0027], ["Si", 0.3439, 0.1748, 0.9981], ["Si", 0.5052, 0.5079, 0.9994], ["Si", 0.6718, 0.8338, 0.002], ["Si", 0.5058, 0.996, 0.9972], ["Si", 0.6695, 0.3378, 0.0011], ["Si", 0.8393, 0.6688, 0.0037], ["Si", 0.8347, 0.1713, 0.9992], ["C", 0.1661, 0.6702, 0.0142], ["C", 0.3414, 0.0045, 0.0121], ["C", 0.1699, 0.1665, 0.0116], ["C", 0.3358, 0.5007, 0.0138], ["C", 0.5039, 0.8335, 0.0145], ["C", 0.505, 0.341, 0.0135], ["C", 0.6707, 0.6682, 0.015], ["C", 0.8364, 0.0053, 0.0128], ["C", 0.6669, 0.1674, 0.0122], ["C", 0.8361, 0.4999, 0.0159], ["C", 0.0037, 0.8389, 0.0141], ["C", 0.0012, 0.3341, 0.014], ["Si", 0.1661, 0.6676, 0.0558], ["Si", 0.3351, 0.001, 0.0545], ["Si", 0.1672, 0.166, 0.0544], ["Si", 0.334, 0.4996, 0.0555], ["Si", 0.5008, 0.8339, 0.0558], ["Si", 0.5006, 0.3347, 0.0553], ["Si", 0.6666, 0.6664, 0.0562], ["Si", 0.8343, 0.0015, 0.0552], ["Si", 0.6661, 0.1661, 0.0549], ["Si", 0.8336, 0.4996, 0.0567], ["Si", 0.0013, 0.8353, 0.0556], ["Si", 0.9997, 0.3329, 0.0557], ["C", 0.1667, 0.5, 0.0691], ["C", 0.3333, 0.8333, 0.0691], ["C", 0.1667, 1.0, 0.0691], ["C", 0.3333, 0.3333, 0.0691], ["C", 0.5, 0.6667, 0.0691], ["C", 0.5, 0.1667, 0.0691], ["C", 0.6667, 0.5, 0.0691], ["C", 0.8333, 0.8333, 0.0691], ["C", 0.6667, 1.0, 0.0691], ["C", 0.8333, 0.3333, 0.0691], ["C", 0.0, 0.6667, 0.0691], ["C", 0.0, 0.1667, 0.0691], ["Si", 0.1667, 0.5, 0.1107], ["Si", 0.3333, 0.8333, 0.1107], ["Si", 0.1667, 1.0, 0.1107], ["Si", 0.3333, 0.3333, 0.1107], ["Si", 0.5, 0.6667, 0.1107], ["Si", 0.5, 0.1667, 0.1107], ["Si", 0.6667, 0.5, 0.1107], ["Si", 0.8333, 0.8333, 0.1107], ["Si", 0.6667, 1.0, 0.1107], ["Si", 0.8333, 0.3333, 0.1107], ["Si", 0.0, 0.6667, 0.1107], ["Si", 0.0, 0.1667, 0.1107], ["C", 0.1667, 0.6667, 0.1246], ["C", 0.3333, 0.0, 0.1246], ["C", 0.1667, 0.1667, 0.1246], ["C", 0.3333, 0.5, 0.1246], ["C", 0.5, 0.8333, 0.1246], ["C", 0.5, 0.3333, 0.1246], ["C", 0.6667, 0.6667, 0.1246], ["C", 0.8333, 0.0, 0.1246], ["C", 0.6667, 0.1667, 0.1246], ["C", 0.8333, 0.5, 0.1246], ["C", 0.0, 0.8333, 0.1246], ["C", 0.0, 0.3333, 0.1246], ["Si", 0.1667, 0.6667, 0.1661], ["Si", 0.3333, 0.0, 0.1661], ["Si", 0.1667, 0.1667, 0.1661], ["Si", 0.3333, 0.5, 0.1661], ["Si", 0.5, 0.8333, 0.1661], ["Si", 0.5, 0.3333, 0.1661], ["Si", 0.6667, 0.6667, 0.1661], ["Si", 0.8333, 0.0, 0.1661], ["Si", 0.6667, 0.1667, 0.1661], ["Si", 0.8333, 0.5, 0.1661], ["Si", 0.0, 0.8333, 0.1661], ["Si", 0.0, 0.3333, 0.1661], ["C", 1.0, 0.5, 0.1798], ["C", 0.1667, 0.8333, 0.1798], ["C", 0.0, 0.0, 0.1798], ["C", 0.1667, 0.3333, 0.1798], ["C", 0.3333, 0.6667, 0.1798], ["C", 0.3333, 0.1667, 0.1798], ["C", 0.5, 0.5, 0.1798], ["C", 0.6667, 0.8333, 0.1798], ["C", 0.5, 1.0, 0.1798], ["C", 0.6667, 0.3333, 0.1798], ["C", 0.8333, 0.6667, 0.1798], ["C", 0.8333, 0.1667, 0.1798], ["Si", 1.0, 0.5, 0.2214], ["Si", 0.1667, 0.8333, 0.2214], ["Si", 0.0, 0.0, 0.2214], ["Si", 0.1667, 0.3333, 0.2214], ["Si", 0.3333, 0.6667, 0.2214], ["Si", 0.3333, 0.1667, 0.2214], ["Si", 0.5, 0.5, 0.2214], ["Si", 0.6667, 0.8333, 0.2214], ["Si", 0.5, 1.0, 0.2214], ["Si", 0.6667, 0.3333, 0.2214], ["Si", 0.8333, 0.6667, 0.2214], ["Si", 0.8333, 0.1667, 0.2214], ["C", 0.1667, 0.6667, 0.2353], ["C", 0.3333, 0.0, 0.2353], ["C", 0.1667, 0.1667, 0.2353], ["C", 0.3333, 0.5, 0.2353], ["C", 0.5, 0.8333, 0.2353], ["C", 0.5, 0.3333, 0.2353], ["C", 0.6667, 0.6667, 0.2353], ["C", 0.8333, 0.0, 0.2353], ["C", 0.6667, 0.1667, 0.2353], ["C", 0.8333, 0.5, 0.2353], ["C", 0.0, 0.8333, 0.2353], ["C", 0.0, 0.3333, 0.2353], ["H", 0.1667, 0.6667, 0.2588], ["H", 0.3333, 0.0, 0.2588], ["H", 0.1667, 0.1667, 0.2588], ["H", 0.3333, 0.5, 0.2588], ["H", 0.5, 0.8333, 0.2588], ["H", 0.5, 0.3333, 0.2588], ["H", 0.6667, 0.6667, 0.2588], ["H", 0.8333, 0.0, 0.2588], ["H", 0.6667, 0.1667, 0.2588], ["H", 0.8333, 0.5, 0.2588], ["H", 0.0, 0.8333, 0.2588], ["H", 0.0, 0.3333, 0.2588], ["O", 0.6214, 0.7847, 0.863], ["O", 0.5973, 0.5251, 0.7078], ["N", 0.2513, 0.7084, 0.8208], ["O", 0.1483, 0.4469, 0.6784], ["O", 0.5412, 0.2579, 0.6832], ["O", 0.866, 0.1806, 0.6393], ["Al", 0.0019, 0.272, 0.6701], ["O", 0.8108, 0.8112, 0.7143], ["N", 0.445, 0.6123, 0.8052], ["O", 0.6854, 0.8192, 0.9658], ["Al", 0.4863, 0.3366, 0.8597], ["N", 0.5295, 0.3025, 0.8983], ["N", 0.4101, 0.2505, 0.7306], ["O", 0.8464, 0.6578, 0.6381], ["O", 0.7621, 0.0885, 0.8555], ["O", 0.1714, 0.8544, 0.9643], ["N", 0.319, 0.6526, 0.6435], ["Si", 0.6442, 0.2492, 0.883], ["O", 0.8464, 0.6517, 0.968], ["Al", 0.8088, 0.1344, 0.7159], ["N", 0.0111, 0.3705, 0.8464], ["N", 0.2873, 0.799, 0.9188], ["O", 0.1545, 0.3142, 0.6366], ["Si", 0.4737, 0.3525, 0.6984], ["Si", 0.8352, 0.5093, 0.9528], ["O", 0.8641, 0.8294, 0.8332], ["N", 0.6092, 0.2692, 0.8467], ["Al", 0.0021, 0.7749, 0.8363], ["O", 0.8196, 0.918, 0.7824], ["Al", 0.6864, 0.0716, 0.935], ["O", 0.0141, 0.9892, 0.638], ["Al", 0.32, 0.8866, 0.8391], ["O", 0.9589, 0.6199, 0.8136], ["N", 0.0708, 0.5956, 0.882], ["Si", 0.1741, 0.4986, 0.7568], ["Si", 0.1564, 0.989, 0.6523], ["O", 0.8834, 0.2095, 0.7503], ["N", 0.6801, 0.8536, 0.6401], ["O", 0.2983, 0.6644, 0.7633], ["O", 0.8398, 0.189, 0.9613], ["Al", 0.984, 0.9777, 0.7093], ["O", 0.0076, 0.7651, 0.7594], ["Si", 0.1911, 0.8792, 0.9281], ["N", 0.962, 0.5788, 0.6853], ["O", 0.3255, 0.6757, 0.9676], ["O", 0.1625, 0.867, 0.8552], ["Si", 0.5281, 0.0967, 0.6744], ["N", 0.3963, 0.0494, 0.8154], ["Al", 0.7262, 0.7008, 0.8601], ["Al", 0.513, 0.7201, 0.6563], ["Al", 0.443, 0.0114, 0.778], ["N", 0.0357, 0.4598, 0.7827], ["O", 0.1607, 0.847, 0.6386], ["Al", 0.0761, 0.5358, 0.8228], ["O", 0.8163, 0.3403, 0.8878], ["N", 0.2843, 0.4166, 0.7557], ["Si", 0.5917, 0.6796, 0.9418], ["N", 0.512, 0.8922, 0.7885], ["Al", 0.6263, 0.9489, 0.8758], ["O", 0.9729, 0.123, 0.8215], ["Al", 0.8414, 0.8969, 0.9357], ["Al", 0.142, 0.5987, 0.6646], ["Si", 0.539, 0.9125, 0.7067], ["Al", 0.6517, 0.8778, 0.7689], ["Si", 0.3746, 0.7235, 0.796], ["O", 0.8435, 0.5324, 0.919], ["N", 0.787, 0.2302, 0.8068], ["Al", 0.297, 0.45, 0.6581], ["O", 0.7279, 0.7173, 0.9209], ["Si", 0.6376, 0.6956, 0.7158], ["O", 0.9784, 0.9846, 0.9619], ["Al", 0.9582, 0.596, 0.7744], ["Si", 0.4637, 0.5392, 0.7735], ["Si", 0.2794, 0.1208, 0.8155], ["Si", 0.6111, 0.1999, 0.8135], ["Al", 0.0138, 0.341, 0.9461], ["O", 0.4339, 0.8758, 0.8663], ["N", 0.5287, 0.748, 0.6966], ["O", 0.5775, 0.6902, 0.7513], ["N", 0.5227, 0.9717, 0.9597], ["Si", 0.8655, 0.5298, 0.6532], ["O", 0.3778, 0.2075, 0.9636], ["O", 0.5652, 0.4682, 0.7741], ["O", 0.7275, 0.3795, 0.6402], ["N", 0.4942, 0.0413, 0.6404], ["Si", 0.1169, 0.933, 0.7668], ["O", 0.1458, 0.9846, 0.6884], ["Al", 0.2775, 0.7041, 0.8835], ["O", 0.0372, 0.3494, 0.9096], ["O", 0.8692, 0.6685, 0.8686], ["Si", 0.2674, 0.2433, 0.7526], ["O", 0.3244, 0.5785, 0.8718], ["O", 0.6116, 0.0955, 0.9014], ["O", 0.2566, 0.0415, 0.9176], ["O", 0.6938, 0.3623, 0.9647], ["O", 0.3057, 0.2174, 0.7858], ["O", 0.2806, 0.9581, 0.7569], ["O", 0.027, 0.7984, 0.9148], ["O", 0.6546, 0.9659, 0.7354], ["Si", 0.9307, 0.9659, 0.8093], ["Si", 0.4044, 0.803, 0.943], ["Al", 0.2989, 0.0387, 0.7195], ["O", 0.3425, 0.3555, 0.6829], ["Si", 0.8579, 0.309, 0.7731], ["N", 0.9296, 0.0945, 0.6904], ["O", 0.977, 0.486, 0.9644], ["O", 0.4916, 0.7324, 0.9255], ["O", 0.5177, 0.5364, 0.9629], ["N", 0.1217, 0.0619, 0.7417], ["Al", 0.4584, 0.618, 0.847], ["Al", 0.5989, 0.3482, 0.7546], ["Al", 0.776, 0.0155, 0.6617], ["O", 0.8798, 0.3105, 0.6973], ["O", 0.7676, 0.9868, 0.916], ["O", 0.2935, 0.1363, 0.6392], ["N", 0.6623, 0.0585, 0.6857], ["O", 0.3146, 0.2273, 0.8431], ["N", 0.0995, 0.9699, 0.8036], ["N", 0.8212, 0.4374, 0.7482], ["Al", 0.4049, 0.1997, 0.9264], ["O", 0.4853, 0.5388, 0.6406], ["N", 0.5849, 0.2034, 0.776], ["Si", 0.9317, 0.4639, 0.7147], ["O", 0.154, 0.3425, 0.9648], ["Si", 0.9594, 0.6498, 0.8956], ["N", 0.4132, 0.9719, 0.7029], ["Si", 0.8855, 0.2035, 0.8339], ["Si", 0.9896, 0.4099, 0.8813], ["O", 0.0938, 0.518, 0.7279], ["O", 0.0043, 0.5205, 0.6354], ["O", 0.5638, 0.5285, 0.8536]]}, "structure_after_r2scan": {"lattice_angstrom": [[9.228, 5.328, 0.0], [-9.228, 5.328, 0.0], [0.0, 0.0, 45.483]], "sites_fractional": [["Si", 0.0002, 0.5021, 0.5985], ["Si", 0.1659, 0.8347, 0.6013], ["Si", 0.999, 0.9968, 0.6012], ["Si", 0.1624, 0.3264, 0.6005], ["Si", 0.3277, 0.6642, 0.6045], ["Si", 0.3276, 0.1596, 0.6035], ["Si", 0.4965, 0.5048, 0.6041], ["Si", 0.6674, 0.8372, 0.603], ["Si", 0.4975, 0.0057, 0.6051], ["Si", 0.673, 0.3364, 0.6045], ["Si", 0.8328, 0.6659, 0.6018], ["Si", 0.8363, 0.1687, 0.6026], ["C", 0.1674, 0.669, 0.5885], ["C", 0.3313, 0.9993, 0.5879], ["C", 0.1653, 0.1633, 0.5875], ["C", 0.3297, 0.4983, 0.5889], ["C", 0.4964, 0.8333, 0.5903], ["C", 0.4995, 0.3337, 0.593], ["C", 0.6655, 0.6667, 0.5895], ["C", 0.8348, 0.002, 0.5888], ["C", 0.6695, 0.1692, 0.5899], ["C", 0.8323, 0.5003, 0.5873], ["C", 0.9977, 0.831, 0.5878], ["C", 0.9995, 0.3339, 0.588], ["Si", 0.1681, 0.6681, 0.5469], ["Si", 0.3329, 0.9997, 0.5472], ["Si", 0.1666, 0.1656, 0.5467], ["Si", 0.3332, 0.5002, 0.5474], ["Si", 0.4986, 0.8331, 0.5483], ["Si", 0.4998, 0.3331, 0.5485], ["Si", 0.666, 0.6663, 0.5476], ["Si", 0.8333, 0.0003, 0.5472], ["Si", 0.6673, 0.1671, 0.548], ["Si", 0.8325, 0.4997, 0.5465], ["Si", 0.9995, 0.8329, 0.5467], ["Si", 0.9993, 0.3328, 0.5466], ["C", 0.1667, 0.5, 0.5334], ["C", 0.3333, 0.8333, 0.5334], ["C", 0.1667, 1.0, 0.5334], ["C", 0.3333, 0.3333, 0.5334], ["C", 0.5, 0.6667, 0.5334], ["C", 0.5, 0.1667, 0.5334], ["C", 0.6667, 0.5, 0.5334], ["C", 0.8333, 0.8333, 0.5334], ["C", 0.6667, 1.0, 0.5334], ["C", 0.8333, 0.3333, 0.5334], ["C", 0.0, 0.6667, 0.5334], ["C", 0.0, 0.1667, 0.5334], ["Si", 0.1667, 0.5, 0.4918], ["Si", 0.3333, 0.8333, 0.4918], ["Si", 0.1667, 1.0, 0.4918], ["Si", 0.3333, 0.3333, 0.4918], ["Si", 0.5, 0.6667, 0.4918], ["Si", 0.5, 0.1667, 0.4918], ["Si", 0.6667, 0.5, 0.4918], ["Si", 0.8333, 0.8333, 0.4918], ["Si", 0.6667, 1.0, 0.4918], ["Si", 0.8333, 0.3333, 0.4918], ["Si", 0.0, 0.6667, 0.4918], ["Si", 0.0, 0.1667, 0.4918], ["C", 0.1667, 0.6667, 0.4779], ["C", 0.3333, 0.0, 0.4779], ["C", 0.1667, 0.1667, 0.4779], ["C", 0.3333, 0.5, 0.4779], ["C", 0.5, 0.8333, 0.4779], ["C", 0.5, 0.3333, 0.4779], ["C", 0.6667, 0.6667, 0.4779], ["C", 0.8333, 0.0, 0.4779], ["C", 0.6667, 0.1667, 0.4779], ["C", 0.8333, 0.5, 0.4779], ["C", 0.0, 0.8333, 0.4779], ["C", 0.0, 0.3333, 0.4779], ["Si", 0.1667, 0.6667, 0.4364], ["Si", 0.3333, 0.0, 0.4364], ["Si", 0.1667, 0.1667, 0.4364], ["Si", 0.3333, 0.5, 0.4364], ["Si", 0.5, 0.8333, 0.4364], ["Si", 0.5, 0.3333, 0.4364], ["Si", 0.6667, 0.6667, 0.4364], ["Si", 0.8333, 0.0, 0.4364], ["Si", 0.6667, 0.1667, 0.4364], ["Si", 0.8333, 0.5, 0.4364], ["Si", 0.0, 0.8333, 0.4364], ["Si", 0.0, 0.3333, 0.4364], ["C", 1.0, 0.5, 0.4227], ["C", 0.1667, 0.8333, 0.4227], ["C", 0.0, 0.0, 0.4227], ["C", 0.1667, 0.3333, 0.4227], ["C", 0.3333, 0.6667, 0.4227], ["C", 0.3333, 0.1667, 0.4227], ["C", 0.5, 0.5, 0.4227], ["C", 0.6667, 0.8333, 0.4227], ["C", 0.5, 1.0, 0.4227], ["C", 0.6667, 0.3333, 0.4227], ["C", 0.8333, 0.6667, 0.4227], ["C", 0.8333, 0.1667, 0.4227], ["Si", 1.0, 0.5, 0.3811], ["Si", 0.1667, 0.8333, 0.3811], ["Si", 0.0, 0.0, 0.3811], ["Si", 0.1667, 0.3333, 0.3811], ["Si", 0.3333, 0.6667, 0.3811], ["Si", 0.3333, 0.1667, 0.3811], ["Si", 0.5, 0.5, 0.3811], ["Si", 0.6667, 0.8333, 0.3811], ["Si", 0.5, 1.0, 0.3811], ["Si", 0.6667, 0.3333, 0.3811], ["Si", 0.8333, 0.6667, 0.3811], ["Si", 0.8333, 0.1667, 0.3811], ["C", 0.1667, 0.6667, 0.3672], ["C", 0.3333, 0.0, 0.3672], ["C", 0.1667, 0.1667, 0.3672], ["C", 0.3333, 0.5, 0.3672], ["C", 0.5, 0.8333, 0.3672], ["C", 0.5, 0.3333, 0.3672], ["C", 0.6667, 0.6667, 0.3672], ["C", 0.8333, 0.0, 0.3672], ["C", 0.6667, 0.1667, 0.3672], ["C", 0.8333, 0.5, 0.3672], ["C", 0.0, 0.8333, 0.3672], ["C", 0.0, 0.3333, 0.3672], ["H", 0.1667, 0.6667, 0.3437], ["H", 0.3333, 0.0, 0.3437], ["H", 0.1667, 0.1667, 0.3437], ["H", 0.3333, 0.5, 0.3437], ["H", 0.5, 0.8333, 0.3437], ["H", 0.5, 0.3333, 0.3437], ["H", 0.6667, 0.6667, 0.3437], ["H", 0.8333, 0.0, 0.3437], ["H", 0.6667, 0.1667, 0.3437], ["H", 0.8333, 0.5, 0.3437], ["H", 0.0, 0.8333, 0.3437], ["H", 0.0, 0.3333, 0.3437], ["Si", 0.9992, 0.4986, 0.0021], ["Si", 0.1672, 0.8367, 0.9995], ["Si", 0.9987, 0.9969, 0.9978], ["Si", 0.1663, 0.3323, 0.9998], ["Si", 0.3317, 0.6653, 0.0024], ["Si", 0.3398, 0.1711, 0.998], ["Si", 0.5022, 0.505, 0.9993], ["Si", 0.6695, 0.8308, 0.002], ["Si", 0.5027, 0.9926, 0.9966], ["Si", 0.6662, 0.3342, 0.0009], ["Si", 0.8369, 0.6655, 0.0032], ["Si", 0.8317, 0.1679, 0.9991], ["C", 0.1643, 0.6672, 0.014], ["C", 0.3382, 0.0011, 0.0119], ["C", 0.1677, 0.1645, 0.0119], ["C", 0.3334, 0.4983, 0.0138], ["C", 0.5019, 0.831, 0.0144], ["C", 0.502, 0.3378, 0.0134], ["C", 0.669, 0.6655, 0.0149], ["C", 0.8344, 0.0025, 0.0128], ["C", 0.6642, 0.1643, 0.0122], ["C", 0.8338, 0.4972, 0.0158], ["C", 0.0014, 0.835, 0.0142], ["C", 0.9987, 0.3317, 0.014], ["Si", 0.1656, 0.6668, 0.0556], ["Si", 0.3347, 0.0004, 0.0542], ["Si", 0.1668, 0.1656, 0.0543], ["Si", 0.3336, 0.4991, 0.0553], ["Si", 0.5004, 0.8335, 0.0555], ["Si", 0.5001, 0.3344, 0.0551], ["Si", 0.6664, 0.6658, 0.056], ["Si", 0.8339, 0.001, 0.055], ["Si", 0.6655, 0.1654, 0.0547], ["Si", 0.8334, 0.4992, 0.0564], ["Si", 0.0008, 0.8344, 0.0554], ["Si", 0.9993, 0.3326, 0.0555], ["C", 0.1667, 0.5, 0.0691], ["C", 0.3333, 0.8333, 0.0691], ["C", 0.1667, 1.0, 0.0691], ["C", 0.3333, 0.3333, 0.0691], ["C", 0.5, 0.6667, 0.0691], ["C", 0.5, 0.1667, 0.0691], ["C", 0.6667, 0.5, 0.0691], ["C", 0.8333, 0.8333, 0.0691], ["C", 0.6667, 1.0, 0.0691], ["C", 0.8333, 0.3333, 0.0691], ["C", 0.0, 0.6667, 0.0691], ["C", 0.0, 0.1667, 0.0691], ["Si", 0.1667, 0.5, 0.1107], ["Si", 0.3333, 0.8333, 0.1107], ["Si", 0.1667, 1.0, 0.1107], ["Si", 0.3333, 0.3333, 0.1107], ["Si", 0.5, 0.6667, 0.1107], ["Si", 0.5, 0.1667, 0.1107], ["Si", 0.6667, 0.5, 0.1107], ["Si", 0.8333, 0.8333, 0.1107], ["Si", 0.6667, 1.0, 0.1107], ["Si", 0.8333, 0.3333, 0.1107], ["Si", 0.0, 0.6667, 0.1107], ["Si", 0.0, 0.1667, 0.1107], ["C", 0.1667, 0.6667, 0.1246], ["C", 0.3333, 0.0, 0.1246], ["C", 0.1667, 0.1667, 0.1246], ["C", 0.3333, 0.5, 0.1246], ["C", 0.5, 0.8333, 0.1246], ["C", 0.5, 0.3333, 0.1246], ["C", 0.6667, 0.6667, 0.1246], ["C", 0.8333, 0.0, 0.1246], ["C", 0.6667, 0.1667, 0.1246], ["C", 0.8333, 0.5, 0.1246], ["C", 0.0, 0.8333, 0.1246], ["C", 0.0, 0.3333, 0.1246], ["Si", 0.1667, 0.6667, 0.1661], ["Si", 0.3333, 0.0, 0.1661], ["Si", 0.1667, 0.1667, 0.1661], ["Si", 0.3333, 0.5, 0.1661], ["Si", 0.5, 0.8333, 0.1661], ["Si", 0.5, 0.3333, 0.1661], ["Si", 0.6667, 0.6667, 0.1661], ["Si", 0.8333, 0.0, 0.1661], ["Si", 0.6667, 0.1667, 0.1661], ["Si", 0.8333, 0.5, 0.1661], ["Si", 0.0, 0.8333, 0.1661], ["Si", 0.0, 0.3333, 0.1661], ["C", 1.0, 0.5, 0.1798], ["C", 0.1667, 0.8333, 0.1798], ["C", 0.0, 0.0, 0.1798], ["C", 0.1667, 0.3333, 0.1798], ["C", 0.3333, 0.6667, 0.1798], ["C", 0.3333, 0.1667, 0.1798], ["C", 0.5, 0.5, 0.1798], ["C", 0.6667, 0.8333, 0.1798], ["C", 0.5, 1.0, 0.1798], ["C", 0.6667, 0.3333, 0.1798], ["C", 0.8333, 0.6667, 0.1798], ["C", 0.8333, 0.1667, 0.1798], ["Si", 1.0, 0.5, 0.2214], ["Si", 0.1667, 0.8333, 0.2214], ["Si", 0.0, 0.0, 0.2214], ["Si", 0.1667, 0.3333, 0.2214], ["Si", 0.3333, 0.6667, 0.2214], ["Si", 0.3333, 0.1667, 0.2214], ["Si", 0.5, 0.5, 0.2214], ["Si", 0.6667, 0.8333, 0.2214], ["Si", 0.5, 1.0, 0.2214], ["Si", 0.6667, 0.3333, 0.2214], ["Si", 0.8333, 0.6667, 0.2214], ["Si", 0.8333, 0.1667, 0.2214], ["C", 0.1667, 0.6667, 0.2353], ["C", 0.3333, 0.0, 0.2353], ["C", 0.1667, 0.1667, 0.2353], ["C", 0.3333, 0.5, 0.2353], ["C", 0.5, 0.8333, 0.2353], ["C", 0.5, 0.3333, 0.2353], ["C", 0.6667, 0.6667, 0.2353], ["C", 0.8333, 0.0, 0.2353], ["C", 0.6667, 0.1667, 0.2353], ["C", 0.8333, 0.5, 0.2353], ["C", 0.0, 0.8333, 0.2353], ["C", 0.0, 0.3333, 0.2353], ["H", 0.1667, 0.6667, 0.2588], ["H", 0.3333, 0.0, 0.2588], ["H", 0.1667, 0.1667, 0.2588], ["H", 0.3333, 0.5, 0.2588], ["H", 0.5, 0.8333, 0.2588], ["H", 0.5, 0.3333, 0.2588], ["H", 0.6667, 0.6667, 0.2588], ["H", 0.8333, 0.0, 0.2588], ["H", 0.6667, 0.1667, 0.2588], ["H", 0.8333, 0.5, 0.2588], ["H", 0.0, 0.8333, 0.2588], ["H", 0.0, 0.3333, 0.2588], ["O", 0.5988, 0.7596, 0.8623], ["O", 0.5862, 0.506, 0.7079], ["N", 0.2281, 0.6814, 0.8198], ["O", 0.1394, 0.4344, 0.6787], ["O", 0.5315, 0.2412, 0.6836], ["O", 0.8595, 0.1714, 0.6394], ["Al", 0.9923, 0.2596, 0.6707], ["O", 0.7965, 0.7918, 0.714], ["N", 0.4251, 0.5859, 0.8054], ["O", 0.6829, 0.8158, 0.9658], ["Al", 0.4729, 0.3112, 0.8596], ["N", 0.5169, 0.2774, 0.8979], ["N", 0.3938, 0.2286, 0.7304], ["O", 0.8424, 0.6518, 0.6381], ["O", 0.7376, 0.0588, 0.8534], ["O", 0.165, 0.843, 0.9641], ["N", 0.3111, 0.6423, 0.6437], ["Si", 0.6286, 0.2214, 0.8829], ["O", 0.8437, 0.6461, 0.9675], ["Al", 0.796, 0.1145, 0.7156], ["N", 0.9867, 0.3447, 0.8466], ["N", 0.2738, 0.7793, 0.9187], ["O", 0.1509, 0.3077, 0.6363], ["Si", 0.4614, 0.3338, 0.6987], ["Si", 0.829, 0.5019, 0.9524], ["O", 0.8409, 0.8036, 0.8317], ["N", 0.5966, 0.2439, 0.8465], ["Al", 0.9784, 0.7492, 0.8353], ["O", 0.8042, 0.897, 0.781], ["Al", 0.6843, 0.0597, 0.9338], ["O", 0.0084, 0.9838, 0.6376], ["Al", 0.2919, 0.8573, 0.8384], ["O", 0.9361, 0.5934, 0.8132], ["N", 0.0519, 0.5741, 0.8813], ["Si", 0.1561, 0.4744, 0.757], ["Si", 0.1493, 0.9819, 0.6519], ["O", 0.8709, 0.1873, 0.7499], ["N", 0.6715, 0.8433, 0.6399], ["O", 0.2824, 0.6391, 0.763], ["O", 0.8344, 0.1848, 0.9615], ["Al", 0.9699, 0.959, 0.709], ["O", 0.9911, 0.7401, 0.7589], ["Si", 0.1802, 0.8621, 0.928], ["N", 0.9506, 0.5616, 0.6856], ["O", 0.3255, 0.6713, 0.9673], ["O", 0.1375, 0.8439, 0.8542], ["Si", 0.5172, 0.0799, 0.6744], ["N", 0.3763, 0.0227, 0.8152], ["Al", 0.7069, 0.6795, 0.8591], ["Al", 0.5058, 0.708, 0.6561], ["Al", 0.4232, 0.9849, 0.778], ["N", 0.0176, 0.4355, 0.7826], ["O", 0.1553, 0.8415, 0.6381], ["Al", 0.054, 0.5097, 0.8228], ["O", 0.7997, 0.3067, 0.8908], ["N", 0.2658, 0.3918, 0.7555], ["Si", 0.5894, 0.6776, 0.9419], ["N", 0.4926, 0.8661, 0.7882], ["Al", 0.595, 0.9221, 0.8724], ["O", 0.9549, 0.0988, 0.8211], ["Al", 0.8451, 0.8906, 0.9361], ["Al", 0.1341, 0.5866, 0.6651], ["Si", 0.5253, 0.8934, 0.7065], ["Al", 0.6339, 0.8553, 0.7687], ["Si", 0.3553, 0.6974, 0.7961], ["O", 0.8298, 0.5167, 0.9183], ["N", 0.7694, 0.2037, 0.8057], ["Al", 0.2898, 0.4395, 0.6585], ["O", 0.7246, 0.7118, 0.9211], ["Si", 0.6231, 0.6753, 0.7159], ["O", 0.9799, 0.9775, 0.9624], ["Al", 0.9407, 0.5714, 0.7741], ["Si", 0.445, 0.515, 0.7734], ["Si", 0.2616, 0.0955, 0.8154], ["Si", 0.5947, 0.1742, 0.8131], ["Al", 0.0076, 0.3315, 0.946], ["O", 0.4053, 0.8459, 0.8652], ["N", 0.5154, 0.7285, 0.6964], ["O", 0.5608, 0.6678, 0.7512], ["N", 0.5179, 0.967, 0.9588], ["Si", 0.8588, 0.522, 0.6532], ["O", 0.3694, 0.1998, 0.9634], ["O", 0.5469, 0.4446, 0.7738], ["O", 0.7204, 0.3732, 0.6401], ["N", 0.4892, 0.0362, 0.6398], ["Si", 0.0993, 0.9084, 0.7662], ["O", 0.1352, 0.9709, 0.6879], ["Al", 0.2587, 0.6771, 0.8841], ["O", 0.0344, 0.3405, 0.9097], ["O", 0.8514, 0.6506, 0.8684], ["Si", 0.2509, 0.2195, 0.7526], ["O", 0.3062, 0.5522, 0.8726], ["O", 0.5931, 0.0611, 0.8996], ["O", 0.2462, 0.0247, 0.9176], ["O", 0.6877, 0.3573, 0.9647], ["O", 0.2876, 0.1929, 0.7857], ["O", 0.2633, 0.9339, 0.7563], ["O", 0.0162, 0.7826, 0.9145], ["O", 0.6394, 0.9457, 0.7352], ["Si", 0.9128, 0.9428, 0.8083], ["Si", 0.3994, 0.7972, 0.9424], ["Al", 0.2843, 0.0177, 0.7192], ["O", 0.3341, 0.3416, 0.6826], ["Si", 0.8422, 0.285, 0.7725], ["N", 0.9201, 0.0795, 0.6902], ["O", 0.9719, 0.4804, 0.9639], ["O", 0.4916, 0.7322, 0.9248], ["O", 0.5134, 0.534, 0.9628], ["N", 0.1062, 0.0391, 0.7413], ["Al", 0.4367, 0.5879, 0.8471], ["Al", 0.5829, 0.3251, 0.755], ["Al", 0.7689, 0.0038, 0.6613], ["O", 0.867, 0.2919, 0.6972], ["O", 0.784, 0.9908, 0.9177], ["O", 0.287, 0.1287, 0.639], ["N", 0.6499, 0.039, 0.6855], ["O", 0.3006, 0.2037, 0.8429], ["N", 0.0801, 0.9454, 0.8029], ["N", 0.8036, 0.4126, 0.748], ["Al", 0.3926, 0.1837, 0.9265], ["O", 0.4782, 0.5296, 0.6403], ["N", 0.5644, 0.1772, 0.7758], ["Si", 0.9164, 0.4445, 0.7147], ["O", 0.1495, 0.3378, 0.9648], ["Si", 0.9453, 0.6345, 0.8949], ["N", 0.399, 0.952, 0.7021], ["Si", 0.8658, 0.1782, 0.8333], ["Si", 0.9729, 0.3877, 0.8817], ["O", 0.0772, 0.4968, 0.7282], ["O", 0.9992, 0.5159, 0.6354], ["O", 0.5471, 0.504, 0.8536]]}, "definitions": "The barrier for holes is the channel's valence edge less the insulator's, and that for electrons is the insulator's conduction edge less the channel's. By our own rule, the glass's valence edge passes over one filled level for every 20 anions, which in oxides usually puts it 0.2 to 0.7 eV under the highest, and with nitrogen can put it further. Its conduction edge passes over up to as many empty levels that are spread over fewer than ten atoms.", "run_times": ["r²SCAN and HSE06 on the channel's crystal (8 atoms): 8 s on 16 vCPUs (Intel Xeon).", "melt, quench and vibrations of the glass with PET-MAD, 6 runs (126 atoms): 1,967 to 2,327 s each on 4 vCPUs (Intel Xeon).", "r²SCAN relaxation of the glass in the DFT code, 6 runs (126 atoms): 115 to 253 s each on 16 vCPUs (AMD EPYC, Intel Xeon).", "levels of the glass in the DFT code, once with HSE06 and twice with dielectric-dependent PBE0, 6 runs (126 atoms): 173 to 290 s each on 16 vCPUs (AMD EPYC, Intel Xeon).", "melt and quench of the insulator on the channel with PET-MAD, 10 runs (299 atoms): 778 to 2,802 s each on 16 vCPUs (AMD EPYC, Intel Xeon).", "r²SCAN relaxation of the stack in the DFT code, 10 runs (395 atoms): 157 to 637 s each on 16 vCPUs (AMD EPYC, Intel Xeon)."]}